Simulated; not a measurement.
{"series": "Ti through sheets with one chalcogen vacancy in the upper face", "what_changes": "the sheet", "about": "These values are gathered from the members' own records, and the series may have further members that aren't given here. A pair of members is compared in the methods that have both. The methods disagree on it if two put it in opposite orders, each by more than any stated margin, and it's otherwise too close to tell if one is within that margin. Signs are counted likewise. A percentage is null where the mean size is within the margin. Agreement between methods doesn't show that they're right.", "quantities": [{"quantity": "the barrier for one neutral atom to pass through, from where it lands on the upper face (0 where it falls into the opening; a low one can hide a deep trap, as it leaves out the energy to get away), in eV", "methods_and_checks": ["Plane-wave PAW DFT in our DFT code, on a neutral, free-standing sheet. r²SCAN+rVV10 (in TaS₂ and NbS₂, rev-vdW-DF2) relaxed the minima and paths, which the learned potential PET-MAD-S 1.6 proposed, and the other functionals are single points at its structures. The barriers are unchecked, as we found no measured one for a metal's passage through a known opening. Against related measurements, mostly on supported sheets or bulk crystals, r²SCAN+rVV10 missed two of our marks. Taking a top under the free atom's energy plus 0.3 eV as passable, it gave 4 of 5 reported outcomes (3 of them inferred with DFT's help), but not the only one that was blocked, Au at bilayer silica. For K on graphene it gave a binding 46% (0.46 eV) stronger, and a height just over 7% lower, than those on graphite, against marks of 25% and 7%. It met our marks on 6 bond lengths in graphene's holes (1.2% off on average; 4 are EXAFS fits of N-doped carbon powders) and on adatoms' sites and magnetism (5 of 6 right, but not Co's site). The search can miss a lower path or minimum. A second one, with other random starts and twice the effort, moved 5 of 58 random cases' barriers by over 0.1 eV: one down by 0.4 eV (53%), and four up by 8 to 14%. Another learned potential led DFT to a barrier over 0.1 eV lower in 2 of 27 (by 4 to 5%), and to such a deeper minimum in 1 of 28 (by 7% of its binding). Cells about twice as large moved 10 barriers by 0.05 eV on average (1.5% of their mean, but 45% of the smallest), and their binding energies by up to 7%, though the cases that depend most on the k-mesh weren't among them. In 4 cases VASP, on the same structures, differed by up to 0.02 eV in the barrier (at most 8%) and up to 0.13 eV in the binding energy (29% of that one)."], "members": [{"member": "monolayer 1H-MoSe₂", "note": "On the way from below the atom meets a trap, out of which it has to climb about 1.6 eV in r²SCAN+rVV10, more than the barrier from that side.", "r²SCAN+rVV10": 3.65, "HSE06+rVV10": 3.57, "rev-vdW-DF2": 3.53, "RPBE": 3.69}, {"member": "monolayer 1H-MoS₂", "note": "In r²SCAN+rVV10 the cell's moment is 0 μB at the upper landing and 2 at the top, so the barrier assumes that the spin changes freely on the way. The top is a crossing of two electronic states, and not a smooth saddle. Other functionals would put that crossing elsewhere, so their single points there are probably too low.", "r²SCAN+rVV10": 4.83, "HSE06+rVV10": 4.68, "rev-vdW-DF2": 4.77, "RPBE": 4.93}, {"member": "monolayer 1H-MoTe₂", "note": "On the way from below the atom meets a trap, out of which it has to climb about 2.8 eV in r²SCAN+rVV10, more than the barrier from that side. A negative barrier means that those single points put the top's structure under the landing's, so that they show no barrier at that structure. In r²SCAN+rVV10 the opening holds the atom 3.6 eV more tightly than the perfect sheet does, so getting away costs more than passing.", "r²SCAN+rVV10": 3.29, "HSE06+rVV10": 2.81, "rev-vdW-DF2": 3.98, "RPBE": 3.67}, {"member": "monolayer 1H-NbS₂", "rev-vdW-DF2": 1.46, "r²SCAN+rVV10": 1.5, "RPBE": 1.25}, {"member": "monolayer 1H-TaS₂", "rev-vdW-DF2": 2.39, "r²SCAN+rVV10": 2.48, "RPBE": 2.22}, {"member": "monolayer 1H-WSe₂", "note": "On the way from below the atom meets a trap, out of which it has to climb about 1.2 eV in r²SCAN+rVV10, more than the barrier from that side.", "r²SCAN+rVV10": 3.71, "HSE06+rVV10": 3.78, "rev-vdW-DF2": 3.6, "RPBE": 3.73}, {"member": "monolayer 1H-WS₂", "r²SCAN+rVV10": 4.94, "HSE06+rVV10": 5.2, "rev-vdW-DF2": 4.7, "RPBE": 4.86}, {"member": "monolayer 1T-HfS₂", "note": "The finer k-mesh moved r²SCAN+rVV10's barrier from 2.05 to 2.34 eV, so it probably depends on the cell's size too. On that mesh the guest leaves a band partly filled, which at this coverage costs an energy that a lone atom wouldn't pay.", "r²SCAN+rVV10": 2.34, "HSE06+rVV10": 2.38, "rev-vdW-DF2": 1.73, "RPBE": 1.88}, {"member": "monolayer 1T-PtSe₂", "r²SCAN+rVV10": 3.01, "HSE06+rVV10": 3.0, "rev-vdW-DF2": 2.76, "RPBE": 2.66}, {"member": "monolayer 1T-PtS₂", "note": "A trap lies on the path, out of which the atom has to climb about 2.8 eV in r²SCAN+rVV10, more than the barrier from above. On the way from below the atom meets a trap, out of which it has to climb about 2.2 eV in r²SCAN+rVV10, more than the barrier from that side. In r²SCAN+rVV10 the cell's moment is 0 μB at the upper landing and 4 at the top, so the barrier assumes that the spin changes freely on the way. The top is a crossing of two electronic states, and not a smooth saddle. Other functionals would put that crossing elsewhere, so their single points there are probably too low.", "r²SCAN+rVV10": 2.29, "HSE06+rVV10": 2.29, "rev-vdW-DF2": 2.2, "RPBE": 2.01}, {"member": "monolayer 1T-TiS₂", "note": "From above the atom can stop at a height of 1.3 Å, but a way that never rises more than 0.1 eV above that leads on to a minimum that is 0.29 eV lower, in r²SCAN+rVV10 on the coarser k-mesh, if the spin changes freely. So that minimum is taken as the landing. A trap lies on the path, out of which the atom has to climb about 1.7 eV in r²SCAN+rVV10, more than the barrier from above. In r²SCAN+rVV10 the cell's moment is 6 μB at the upper landing and 4 at the top, so the barrier assumes that the spin changes freely on the way.", "r²SCAN+rVV10": 1.32, "HSE06+rVV10": 1.29, "rev-vdW-DF2": 1.11, "RPBE": 1.3}, {"member": "monolayer 1T-ZrS₂", "note": "A trap lies on the path, out of which the atom has to climb about 1.9 eV in r²SCAN+rVV10, more than the barrier from above. On the way from below the atom meets a trap, out of which it has to climb about 2.1 eV in r²SCAN+rVV10, more than the barrier from that side. The finer k-mesh moved r²SCAN+rVV10's barrier from 1.01 to 1.22 eV, so it probably depends on the cell's size too. On that mesh the guest leaves a band partly filled, which at this coverage costs an energy that a lone atom wouldn't pay.", "r²SCAN+rVV10": 1.22, "HSE06+rVV10": 1.21, "rev-vdW-DF2": 0.76, "RPBE": 0.76}, {"member": "monolayer GaS", "note": "A trap lies on the path, out of which the atom has to climb about 2.6 eV in r²SCAN+rVV10, more than the barrier from above. On the way from below the atom meets a trap, out of which it has to climb about 2.4 eV in r²SCAN+rVV10, more than the barrier from that side. In r²SCAN+rVV10 the opening holds the atom 2.9 eV more tightly than the perfect sheet does, so getting away costs more than passing.", "r²SCAN+rVV10": 1.49, "HSE06+rVV10": 1.31, "rev-vdW-DF2": 1.36, "RPBE": 1.38}, {"member": "monolayer GaSe", "note": "A trap lies on the path, out of which the atom has to climb about 2.3 eV in r²SCAN+rVV10, more than the barrier from above. On the way from below the atom meets a trap, out of which it has to climb about 2.1 eV in r²SCAN+rVV10, more than the barrier from that side. In r²SCAN+rVV10 the opening holds the atom 3.4 eV more tightly than the perfect sheet does, so getting away costs more than passing. The finer k-mesh moved r²SCAN+rVV10's barrier from 1.05 to 1.26 eV, so it probably depends on the cell's size too.", "r²SCAN+rVV10": 1.26, "HSE06+rVV10": 1.29, "rev-vdW-DF2": 0.69, "RPBE": 0.72}, {"member": "monolayer InSe", "note": "On the way from below the atom meets a trap, out of which it has to climb about 0.8 eV in r²SCAN+rVV10, more than the barrier from that side. In r²SCAN+rVV10 the opening holds the atom 2.6 eV more tightly than the perfect sheet does, so getting away costs more than passing.", "r²SCAN+rVV10": 0.64, "HSE06+rVV10": 0.64, "rev-vdW-DF2": 0.52, "RPBE": 0.7}], "agreement": {"margin": 0.1, "all methods": {"on_each_member's_sign": {"agree": 15, "disagree": 0}, "on_each_pair's_order": {"agree": 89, "disagree": 3, "too_close_to_tell": 13}}, "rev-vdW-DF2 against r²SCAN+rVV10": {"on_each_member's_sign": {"agree": 15, "disagree": 0}, "on_each_pair's_order": {"agree": 96, "disagree": 2, "too_close_to_tell": 7}, "mean_difference": -0.161, "mean_absolute_difference_as_percent_of_the_mean_size": 10.0, "mean_absolute_difference_in_changes_between_members_as_percent_of_their_mean_size": 19.0}, "RPBE against r²SCAN+rVV10": {"on_each_member's_sign": {"agree": 15, "disagree": 0}, "on_each_pair's_order": {"agree": 92, "disagree": 0, "too_close_to_tell": 13}, "mean_difference": -0.147, "mean_absolute_difference_as_percent_of_the_mean_size": 9.0, "mean_absolute_difference_in_changes_between_members_as_percent_of_their_mean_size": 18.9}, "HSE06+rVV10 against r²SCAN+rVV10": {"on_each_member's_sign": {"agree": 13, "disagree": 0}, "on_each_pair's_order": {"agree": 69, "disagree": 1, "too_close_to_tell": 8}, "mean_difference": -0.0415, "mean_absolute_difference_as_percent_of_the_mean_size": 3.9, "mean_absolute_difference_in_changes_between_members_as_percent_of_their_mean_size": 10.5}}}, {"quantity": "the atom's binding energy in the deepest minimum that was found at the opening with the sheet's atoms in their places, from the free atom (positive where it binds), in eV", "methods_and_checks": ["Plane-wave PAW DFT in our DFT code, on a neutral, free-standing sheet. r²SCAN+rVV10 (in TaS₂ and NbS₂, rev-vdW-DF2) relaxed the minima and paths, which the learned potential PET-MAD-S 1.6 proposed, and the other functionals are single points at its structures. The barriers are unchecked, as we found no measured one for a metal's passage through a known opening. Against related measurements, mostly on supported sheets or bulk crystals, r²SCAN+rVV10 missed two of our marks. Taking a top under the free atom's energy plus 0.3 eV as passable, it gave 4 of 5 reported outcomes (3 of them inferred with DFT's help), but not the only one that was blocked, Au at bilayer silica. For K on graphene it gave a binding 46% (0.46 eV) stronger, and a height just over 7% lower, than those on graphite, against marks of 25% and 7%. It met our marks on 6 bond lengths in graphene's holes (1.2% off on average; 4 are EXAFS fits of N-doped carbon powders) and on adatoms' sites and magnetism (5 of 6 right, but not Co's site). The search can miss a lower path or minimum. A second one, with other random starts and twice the effort, moved 5 of 58 random cases' barriers by over 0.1 eV: one down by 0.4 eV (53%), and four up by 8 to 14%. Another learned potential led DFT to a barrier over 0.1 eV lower in 2 of 27 (by 4 to 5%), and to such a deeper minimum in 1 of 28 (by 7% of its binding). Cells about twice as large moved 10 barriers by 0.05 eV on average (1.5% of their mean, but 45% of the smallest), and their binding energies by up to 7%, though the cases that depend most on the k-mesh weren't among them. In 4 cases VASP, on the same structures, differed by up to 0.02 eV in the barrier (at most 8%) and up to 0.13 eV in the binding energy (29% of that one)."], "members": [{"member": "monolayer 1H-MoSe₂", "r²SCAN+rVV10": 5.2, "HSE06+rVV10": 5.16, "rev-vdW-DF2": 5.58, "RPBE": 4.81}, {"member": "monolayer 1H-MoS₂", "note": "The top is a crossing of two electronic states, and not a smooth saddle. Other functionals would put that crossing elsewhere, so their single points there are probably too low.", "r²SCAN+rVV10": 5.18, "HSE06+rVV10": 5.13, "rev-vdW-DF2": 5.57, "RPBE": 4.8}, {"member": "monolayer 1H-MoTe₂", "r²SCAN+rVV10": 5.42, "HSE06+rVV10": 5.41, "rev-vdW-DF2": 5.83, "RPBE": 5.08}, {"member": "monolayer 1H-NbS₂", "rev-vdW-DF2": 6.35, "r²SCAN+rVV10": 5.93, "RPBE": 5.72}, {"member": "monolayer 1H-TaS₂", "rev-vdW-DF2": 5.77, "r²SCAN+rVV10": 5.29, "RPBE": 5.07}, {"member": "monolayer 1H-WSe₂", "r²SCAN+rVV10": 4.94, "HSE06+rVV10": 4.85, "rev-vdW-DF2": 5.3, "RPBE": 4.52}, {"member": "monolayer 1H-WS₂", "r²SCAN+rVV10": 4.84, "HSE06+rVV10": 4.75, "rev-vdW-DF2": 5.21, "RPBE": 4.42}, {"member": "monolayer 1T-HfS₂", "note": "In r²SCAN+rVV10 a minimum away from the opening lies 0.09 eV deeper. The finer k-mesh moved r²SCAN+rVV10's barrier from 2.05 to 2.34 eV, so it probably depends on the cell's size too. On that mesh the guest leaves a band partly filled, which at this coverage costs an energy that a lone atom wouldn't pay.", "r²SCAN+rVV10": 4.46, "HSE06+rVV10": 4.29, "rev-vdW-DF2": 4.96, "RPBE": 4.33}, {"member": "monolayer 1T-PtSe₂", "note": "In r²SCAN+rVV10 a minimum with an atom of the sheet out of its place lies 0.97 eV deeper.", "r²SCAN+rVV10": 6.21, "HSE06+rVV10": 5.96, "rev-vdW-DF2": 6.36, "RPBE": 5.5}, {"member": "monolayer 1T-PtS₂", "note": "In r²SCAN+rVV10 a minimum with an atom of the sheet out of its place lies 1.57 eV deeper. The top is a crossing of two electronic states, and not a smooth saddle. Other functionals would put that crossing elsewhere, so their single points there are probably too low.", "r²SCAN+rVV10": 5.93, "HSE06+rVV10": 5.73, "rev-vdW-DF2": 6.08, "RPBE": 5.2}, {"member": "monolayer 1T-TiS₂", "note": "In r²SCAN+rVV10 a minimum with an atom of the sheet out of its place lies 0.25 eV deeper.", "r²SCAN+rVV10": 4.99, "HSE06+rVV10": 4.64, "rev-vdW-DF2": 5.46, "RPBE": 4.87}, {"member": "monolayer 1T-ZrS₂", "note": "In r²SCAN+rVV10 a minimum with an atom of the sheet out of its place lies 0.25 eV deeper. In r²SCAN+rVV10 a minimum away from the opening lies 0.25 eV deeper. The finer k-mesh moved r²SCAN+rVV10's barrier from 1.01 to 1.22 eV, so it probably depends on the cell's size too. On that mesh the guest leaves a band partly filled, which at this coverage costs an energy that a lone atom wouldn't pay.", "r²SCAN+rVV10": 4.77, "HSE06+rVV10": 4.55, "rev-vdW-DF2": 5.27, "RPBE": 4.63}, {"member": "monolayer GaS", "note": "In r²SCAN+rVV10 a minimum with an atom of the sheet out of its place lies 0.55 eV deeper.", "r²SCAN+rVV10": 4.13, "HSE06+rVV10": 3.86, "rev-vdW-DF2": 4.64, "RPBE": 3.95}, {"member": "monolayer GaSe", "note": "In r²SCAN+rVV10 a minimum with an atom of the sheet out of its place lies 0.39 eV deeper. The finer k-mesh moved r²SCAN+rVV10's barrier from 1.05 to 1.26 eV, so it probably depends on the cell's size too.", "r²SCAN+rVV10": 4.58, "HSE06+rVV10": 4.29, "rev-vdW-DF2": 5.03, "RPBE": 4.36}, {"member": "monolayer InSe", "note": "In r²SCAN+rVV10 a minimum with an atom of the sheet out of its place lies 0.4 eV deeper.", "r²SCAN+rVV10": 4.21, "HSE06+rVV10": 3.95, "rev-vdW-DF2": 4.68, "RPBE": 4.04}], "agreement": {"margin": 0.1, "all methods": {"on_each_member's_sign": {"agree": 15, "disagree": 0}, "on_each_pair's_order": {"agree": 88, "disagree": 5, "too_close_to_tell": 12}}, "rev-vdW-DF2 against r²SCAN+rVV10": {"on_each_member's_sign": {"agree": 15, "disagree": 0}, "on_each_pair's_order": {"agree": 94, "disagree": 0, "too_close_to_tell": 11}, "mean_difference": 0.401, "mean_absolute_difference_as_percent_of_the_mean_size": 7.9, "mean_absolute_difference_in_changes_between_members_as_percent_of_their_mean_size": 16.3}, "RPBE against r²SCAN+rVV10": {"on_each_member's_sign": {"agree": 15, "disagree": 0}, "on_each_pair's_order": {"agree": 90, "disagree": 2, "too_close_to_tell": 13}, "mean_difference": -0.319, "mean_absolute_difference_as_percent_of_the_mean_size": 6.3, "mean_absolute_difference_in_changes_between_members_as_percent_of_their_mean_size": 29.5}, "HSE06+rVV10 against r²SCAN+rVV10": {"on_each_member's_sign": {"agree": 13, "disagree": 0}, "on_each_pair's_order": {"agree": 70, "disagree": 1, "too_close_to_tell": 7}, "mean_difference": -0.176, "mean_absolute_difference_as_percent_of_the_mean_size": 3.5, "mean_absolute_difference_in_changes_between_members_as_percent_of_their_mean_size": 18.2}}}]}